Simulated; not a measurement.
{"formula": "Sr2PaP3", "space_group": "C2/m", "property": "orbital make-up of the electronic states", "method": {"name": "r²SCAN+rVV10, with Löwdin's projections of the states", "program": "our DFT code", "known_error": "In our tests on 61 crystals, our DFT code and VASP agreed within 0.05 eV on a centre and 1 point on a share nine times in ten, but another choice of orbitals often changes a share by 10 to 60% of itself, and typically moves a centre by 0.1 eV, or by 0.3 for an early metal's d and 0.7 for a metal's p."}, "notes": ["Our DFT code projects the states on free atoms' orbitals, made orthogonal by Löwdin's method, and our own script averages over energy, so counts and shares are approximate.", "A shell's centre is the mean energy of the middle 80% of its filled states, over all its element's atoms, and its marks are the means around their 10% and 90% points. Its count includes its share of the bonds, so a formally empty shell has one too.", "Energies are from the valence-band top, and states are counted down to −12 eV, or −17 for Pa 6d and P 3p. A shell may have gaps between its marks, so its centre is a mean and needn't be a level. Weight in a distant band can pull a mark far out, and the centre too.", "In reality the 5f states of Pa are much changed by spin–orbit coupling and by correlation, which are left out, so their figures are only a rough guide.", "The shares of the highest filled and the lowest empty state are means over any states that are degenerate with them. Those within 0.3 eV can differ, since a flatter band nearby can outweigh that state.", "The rest of the states lies in shells that aren't named, such as most elements' outer s, or in no orbital, as between the atoms. Most metals' empty p shells aren't projected on, so their neighbours' counts and shares take in part of that weight.", "The empty d shell of Sr is projected on for the shares, and not for the counts.", "The d shells of Sr and Pa are wide enough to take in part of the neighbours' states, so their weight in the filled states can be too high.", "The remaining notes are on the crystal's structure and ground state.", "Few compounds of Pa have been made, so a missing competing phase is likelier than usual.", "The gap in r²SCAN+rVV10 is typically 20 to 30% too narrow, by our tests."], "values": {"filled_shells": {"Pa 6d": {"electrons_per_atom": 3.0, "centre_eV": null, "lower_mark_eV": null, "upper_mark_eV": -0.8}, "Pa 5f": {"electrons_per_atom": 1.6, "centre_eV": -0.5, "lower_mark_eV": -2.3, "upper_mark_eV": -0.1}, "P 3p": {"electrons_per_atom": 4.2, "centre_eV": -1.09, "lower_mark_eV": -2.3, "upper_mark_eV": -0.2}}, "shares_within_0.3_eV_of_the_valence_band_top_percent": {"P 3p": 63, "Pa 5f": 23, "Sr 4d": 10, "Pa 6d": 1, "the rest": 3}, "shares_within_0.3_eV_of_the_conduction_band_bottom_percent": {"Pa 5f": 45, "Sr 4d": 30, "Pa 6d": 19, "P 3p": 3, "the rest": 3}, "shares_of_the_highest_filled_state_percent": {"P 3p": 55, "Pa 5f": 43, "Sr 4d": 1, "the rest": 1}, "shares_of_the_lowest_empty_state_percent": {"Sr 4d": 48, "Pa 6d": 34, "Pa 5f": 10, "P 3p": 3, "the rest": 5}}, "structure": {"cell": {"a": 7.295, "b": 12.633, "c": 7.352, "beta": 109.41}, "sites": [["Sr", "2a", 0, 0, 0], ["Sr", "2d", 0, 0.5, 0.5], ["Sr", "4g", 0, 0.3387, 0], ["Pa", "4h", 0, 0.1677, 0.5], ["P", "4i", 0.2136, 0, 0.7194], ["P", "8j", 0.2461, 0.1802, 0.2807]], "relaxed_in": "r²SCAN+rVV10", "starting_structure": "a calculated one from the Alexandria database"}, "ground_state": {"method": "r²SCAN+rVV10", "program": "our DFT code", "energy_above_hull_meV_per_atom": 0, "magnetic_order": "none"}, "notes_on_the_results": {"notes": ["Part of Pa 6d lies far down, among the s bands, which pull its lower mark down to −8.7 eV, and can pull its centre too, which comes out at −2.75 eV, so neither is given as a value."]}, "run_times": {"this_property": ["Our DFT code, r²SCAN+rVV10 single point with density of states, 2 runs (12 atoms, 4×4×4 k-mesh, 648-point k-mesh for the density of states): 55 to 58 s each on 16 vCPUs (Intel Xeon).", "Of these, the runs added for the analysis of the shells (methods run: r²SCAN+rVV10) used 15 vCPU-minutes.", "Of these, the runs added for the analysis of the band edges (methods run: r²SCAN+rVV10) used 15 vCPU-minutes.", "A calculation may also rest on runs that weren't added for it."]}}